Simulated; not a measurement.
{"formula": "Rb3K2InBr6", "space_group": "C2/m", "property": "relaxed structure and formation energy", "method": {"name": "r²SCAN+rVV10", "program": "dft"}, "notes": ["A learned potential took the relaxation's first steps, and DFT finished it. No distortion of lower symmetry was looked for, except any that an order of spins or orbitals brings, so the crystal may be unstable against one.", "The hull is built from a list of measured and predicted phases of these elements, in the same method. Most of those were relaxed by a learned potential and then loosely by DFT, which in a few left the potential's cell as it was.", "A label such as Rb1 counts that element's sites, in the structure's order.", "The formation energy is relative to bcc Rb, bcc K, fcc In and solid Br₂.", "Our list of phases has no other structure of this formula, so none was compared.", "The gap of a halide in r²SCAN+rVV10 is typically 25 to 35% too narrow, by our tests."], "values": {"formation_energy_eV_per_atom": -1.758, "energy_above_hull_meV_per_atom": 22, "cohesive_energy_eV_per_atom": 3.08, "band_gap_eV": 3.45, "gap_is_direct": false, "least_direct_gap_eV": 3.5, "density_g_per_cm3": 3.42, "volume_Å3_per_atom": 37.56, "magnetic_order": "none", "dimensions_of_bonding": 3, "is_polar": false, "nearest_neighbours_Å": {"K–Br": 3.28, "In–Br": 3.31, "Rb–Br": 3.39}, "neighbours": {"Rb1 and Rb2": "6 Br at 3.39 to 3.41 Å [RbBr₆ octahedron]", "K": "6 Br (1 at 3.28, 3 at 3.29 and 2 at 3.30 Å) [KBr₆ octahedron]", "In": "6 Br (4 at 3.31 and 2 at 3.32 Å) [InBr₆ octahedron]", "Br1": "2 K at 3.29 Å, 1 In at 3.32 Å and 3 Rb (2 at 3.40 and 1 at 3.41 Å)", "Br2": "3 K (1 at 3.29 and 2 at 3.30 Å) and 3 Rb (1 at 3.40 and 2 at 3.41 Å)", "Br3": "1 K at 3.28 Å, 2 In at 3.31 Å and 3 Rb (2 at 3.39 and 1 at 3.40 Å)"}, "lowest_mixture_of_other_formulas": [{"formula": "KBr", "space_group": "Fm-3m", "share_of_atoms": 0.333, "formation_energy_eV_per_atom": -1.979, "structure_is_from": "the Materials Project"}, {"formula": "RbBr", "space_group": "Pm-3m", "share_of_atoms": 0.333, "formation_energy_eV_per_atom": -1.985, "structure_is_from": "the Materials Project"}, {"formula": "Rb3InBr6", "space_group": "Pnma", "share_of_atoms": 0.278, "formation_energy_eV_per_atom": -1.648, "structure_is_by_analogy": true}, {"formula": "In", "share_of_atoms": 0.056}], "energy_above_that_mixture_meV_per_atom": 22}, "structure": {"cell": {"a": 20.612, "b": 4.734, "c": 9.479, "beta": 102.95}, "sites": [["Rb", "2a", 0, 0, 0], ["Rb", "4i", 0.335, 0, 0.6649], ["K", "4i", 0.3327, 0, 0.1651], ["In", "2c", 0, 0, 0.5], ["Br", "4i", 0.1652, 0, 0.5933], ["Br", "4i", 0.1692, 0, 0.0779], ["Br", "4i", 0.4959, 0, 0.2538]], "relaxed_in": "r²SCAN+rVV10", "before_relaxation": {"source": "a calculated one from the Alexandria database", "space_group": "C2/m", "cell": {"a": 21.115, "b": 4.851, "c": 9.691, "beta": 103.2}, "sites": [["Rb", "2a", 0, 0, 0], ["Rb", "4i", 0.3343, 0, 0.6666], ["K", "4i", 0.3333, 0, 0.1672], ["In", "2c", 0, 0, 0.5], ["Br", "4i", 0.1646, 0, 0.5901], ["Br", "4i", 0.1691, 0, 0.0768], ["Br", "4i", 0.497, 0, 0.2553]]}}, "notes_on_the_results": {"notes": ["Through its 6 Br, In shares edges with 2 In. That count leaves out Rb and K.", "The RbBr in the mixture lies 3 meV per atom below its usual form, which is in space group Fm-3m (COD 9009737).", "No moments survive from a start with parallel spins.", "The band gap is indirect, from the zone-boundary point k = (0.5, 0.5, −0.5) to the zone-boundary point k = (1, 0, −0.5). The least direct gap lies at the zone-boundary point k = (1, 0, −0.5). Here k is in the reciprocal axes of the conventional cell."], "on_the_method": {"known_error": "On compounds with a large volume per atom in our tests, it missed measured formation enthalpies by 0.06 eV per atom and volumes by 1.7% on average. Its competing phases and elements may have used any of our builds. Put on one zero, their energies agreed within 0.13 meV per atom in nine of ten, but about one magnetic run in fifty ended in another state."}}, "run_times": {"relaxation_and_ground_state": ["The learned potential PET-MAD, first guess at the structure, which DFT may not use (12 atoms): 11 s on 4 vCPUs (Intel Xeon).", "r²SCAN+rVV10 single point (12 atoms, 25 k-points, spin-polarised): 18 s on 4 vCPUs (Intel Xeon).", "r²SCAN+rVV10 relaxation, 2 runs (12 atoms): 6 s (96 k-points, 2 steps) and 15 s (25 k-points, 5 steps) on 16 vCPUs.", "r²SCAN+rVV10 single point with band energies, 3 runs (12 atoms, 25 k-points): from 6 s (bands at 51 k-points) to 14 s (bands at 75 k-points) on 16 vCPUs, summing to 30 s.", "Together these used 16 vCPU-minutes."]}}